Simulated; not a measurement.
{"formula": "AgNiSe3", "space_group": "C2/m", "property": "magnetic ground state among collinear orders", "method": {"name": "r²SCAN", "program": "dft", "known_error": "On metals of V to Ni other than oxides and halides in our tests, it told rightly whether a magnet has a net moment or is an antiferromagnet in 82 of 96, made strong magnets' net moments 14% too large on average, and gave moments to 13 of 22 that have no magnetic order. Its competing phases and elements may have used any of our builds. Put on one zero, their energies agreed within 0.13 meV per atom in nine of ten, but about one magnetic run in fifty ended in another state."}, "notes": ["The moments are spins alone, and a site's is that within a sphere whose radius is about 0.4 of its atom's shortest bond.", "Plain r²SCAN's moments in the antiferromagnetic metals that we tested were about right where the measured ones are large, but 1 to 2 μB too high where those are about 2 μB or less. Plain r²SCAN also gives moments, small or large, to many metals that have no magnetic order."], "caution": "Some of these results are doubtful; see the notes after them.", "structure": {"cell": {"a": 6.822, "b": 11.795, "c": 5.736, "beta": 118.62}, "sites": [["Ag", "4i", 0.1238, 0, 0.289], ["Ni", "4g", 0, 0.3325, 0], ["Se", "4i", 0.4886, 0, 0.2274], ["Se", "8j", 0.0846, 0.1938, 0.7441]], "relaxed_in": "r²SCAN", "starting_structure": "a calculated one from the Alexandria database"}, "values": {"magnetic_order": "antiferromagnetic", "kind_of_order_is_decided_in_this_method": true, "net_moment_μB_per_formula_unit": 0.0, "site_moments_μB": {"Ni": [0.68, -0.68]}, "list_of_orders": [{"order": "the ground state's order (spins opposed in all of the Ni–Ni pairs at 3.93 Å, all at 3.95 Å and none at 5.44 Å)", "energy_meV_per_magnetic_atom": -53}, {"order": "spins opposed in all of the Ni–Ni pairs at 3.93 Å, none at 3.95 Å and none at 5.44 Å", "energy_meV_per_magnetic_atom": -46}, {"order": "spins opposed in all of the Ni–Ni pairs at 3.93 Å, all at 3.95 Å and all at 5.44 Å", "energy_meV_per_magnetic_atom": -27}, {"order": "spins opposed in none of the Ni–Ni pairs at 3.93 Å, all at 3.95 Å and none at 5.44 Å (0.3 μB on Ni)", "energy_meV_per_magnetic_atom": -0.4}, {"order": "parallel spins (0.2 μB on Ni)", "energy_meV_per_magnetic_atom": 0}]}, "ground_state": {"method": "r²SCAN", "program": "dft", "energy_above_hull_meV_per_atom": 57}, "notes_on_the_results": {"notes": ["By their coarse meshes of k-points, the list's energies can be several meV off.", "Spins are opposed in all of the Ni–Ni pairs at 3.93 Å and in all at 3.95 Å. Only some starts reach its moments, and DFT often gives such a metal moments that the real one lacks, so this one's may not be real.", "This is the lowest state found from 22 collinear starts. The list's distances and energies, per Ni, are from rougher runs with fewer k-points, on one structure close to the final one. With the two compared states relaxed and with the full k-points, this state lies 33 meV per Ni below the state without moments.", "The ground state's bands, in r²SCAN, touch or overlap only slightly, and that functional can close a real gap."]}}